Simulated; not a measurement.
{"formula": "HoAg2In", "space_group": "Fm-3m", "property": "relaxed structure and formation energy", "method": {"name": "r²SCAN", "program": "our DFT code", "known_error": "On compounds of trivalent lanthanides with 4f in the core in our tests, it missed measured volumes by 1.5% and five formation enthalpies by 0.1 eV per atom on average. Its competing phases and elements may have used one too. Put on one zero, their energies agreed within 0.13 meV per atom in nine of ten, but about one magnetic run in fifty ended in another state."}, "notes": ["A learned potential took the relaxation's first steps, and DFT finished it. No distortion of lower symmetry was looked for, except any that an order of spins or orbitals brings, so the crystal may be unstable against one.", "The hull is built from a list of measured and predicted phases of these elements, in the same method. Most of those were relaxed by a learned potential and then loosely by DFT, which in a few left the potential's cell as it was.", "The states at the Fermi level are averaged over about 0.1 eV.", "Our list of phases has no other structure of this formula, so none was compared.", "Ho is calculated as trivalent, with its 4f electrons held in the core, so their moment and levels are left out. Its PAW file is pslibrary's, regenerated with an added f projector that was set by agreement with VASP."], "values": {"formation_energy_eV_per_atom": -0.413, "energy_above_hull_meV_per_atom": 0, "band_gap_eV": 0.0, "states_at_fermi_level_per_eV_per_atom": 0.33, "unenhanced_sommerfeld_coefficient_mJ_per_K2_per_mol_of_atoms": 0.77, "density_g_per_cm3": 9.97, "volume_Å3_per_atom": 20.63, "magnetic_order_without_4f_moments": "none", "dimensions_of_bonding": 3, "is_polar": false, "nearest_neighbours_Å": {"Ag–In": 2.99, "Ho–Ag": 2.99}, "neighbours": {"Ho": "8 Ag at 2.99 Å and 6 In at 3.46 Å", "Ag": "4 Ho at 2.99 Å, 4 In at 2.99 Å and 6 Ag at 3.46 Å", "In": "8 Ag at 2.99 Å and 6 Ho at 3.46 Å"}, "lowest_mixture_of_other_formulas": [{"formula": "HoAgIn", "space_group": "P-62m", "share_of_atoms": 0.75, "formation_energy_eV_per_atom": -0.504, "structure_is_by_analogy": true}, {"formula": "Ag", "share_of_atoms": 0.25}], "energy_above_that_mixture_meV_per_atom": -35}, "measured": ["Measured at an unlisted temperature: a = 6.893 Å (Galera et al., Journal of the Less Common Metals, 1984; COD 1509820). The relaxed volume is 0.8% larger.", "Measured: volume 20.47 Å³/atom (diffraction)."], "structure": {"cell": {"a": 6.911}, "sites": [["Ho", "4a", 0, 0, 0], ["Ag", "8c", 0.25, 0.25, 0.25], ["In", "4b", 0.5, 0.5, 0.5]], "relaxed_in": "r²SCAN", "before_relaxation": {"source": "a measured one from the Crystallography Open Database", "space_group": "Fm-3m", "cell": {"a": 6.893}, "sites": [["Ho", "4a", 0, 0, 0], ["Ag", "8c", 0.25, 0.25, 0.25], ["In", "4b", 0.5, 0.5, 0.5]]}}, "notes_on_the_results": {"notes": ["The formation energy is relative to hcp Ho (with weak ferromagnetic 5d moments in r²SCAN; another order or stacking of that metal may lie slightly lower), fcc Ag and tetragonal In.", "The relaxed crystal is itself among the listed phases, one from the Materials Project, and the Materials Project or the COD lists a sample in its space group.", "Formation energies here have false steps from one lanthanide to the next. The energy above the hull mostly cancels these steps. These calculations overstate the lanthanides' contraction. In our r²SCAN tests against measured cells, insulators' volumes were typically 2% too large with Pr or Nd and 1 to 2% too small with Dy to Tm, against 0.5% too large with Y, La or Lu.", "No lower state came from starting with parallel spins."]}, "run_times": {"relaxation_and_ground_state": ["Our DFT code, r²SCAN single point, 4 runs (4 atoms): from 5 s (7×7×7 k-mesh, spin-polarised, light settings) to 7 s (5×5×5 k-mesh, spin-polarised) on 4 vCPUs (AMD EPYC), summing to 23 s.", "Our DFT code, r²SCAN relaxation, 2 runs (4 atoms, 5 steps): 5 s (432 k-points) and 12 s (14×14×14 k-mesh) on 4 vCPUs (AMD EPYC).", "Our DFT code, r²SCAN single point with band energies (4 atoms, 8×8×8 k-mesh, bands at 108 k-points): 8 s on 4 vCPUs (AMD EPYC).", "Together these used 3.2 vCPU-minutes."]}}